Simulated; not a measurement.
{"formula": "Sr2Mn2P2N", "space_group": "C2/m", "property": "altermagnetism and spin splitting", "method": {"name": "r²SCAN", "program": "dft", "known_error": "Its classing of a given order agreed with a second analysis for all 137 antiferromagnets in our tests, so it is as sure as the calculated order and structure."}, "notes": ["The remaining notes are on the crystal's structure and ground state.", "r²SCAN can give a metal moments that are too large, or that the real one lacks, and can choose the wrong order."], "values": {"is_altermagnet": false, "largest_spin_moment_within_a_sphere_μB": 2.92}, "structure": {"cell": {"a": 11.434, "b": 3.862, "c": 7.154, "beta": 122.39}, "sites": [["Sr", "4i", 0.4446, 0, 0.6989], ["Mn", "4i", 0.1843, 0, 0.0707], ["P", "4i", 0.1864, 0, 0.7317], ["N", "2a", 0, 0, 0]], "relaxed_in": "r²SCAN", "starting_structure": "a calculated one from the Alexandria database"}, "ground_state": {"method": "r²SCAN", "program": "dft", "energy_above_hull_meV_per_atom": 0, "magnetic_order": "antiferromagnetic"}, "notes_on_the_results": {"notes": ["In the calculated order, spins are opposed in all of the Mn–Mn pairs at 2.94 Å and in all at 3.77 Å. The real crystal's pattern can be another.", "It isn't an altermagnet, since a translation takes one spin's atoms to the other's, which makes the two spins' bands the same at every k-point. None of the orders that were searched is one."]}}